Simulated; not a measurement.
{"formula": "Cs2U(BO3)2", "space_group": "R-3m", "property": "orbital make-up of the electronic states", "method": {"name": "r²SCAN+U (U = 1 eV on uranium), with Löwdin's projections of the states", "program": "dft", "known_error": "We haven't tested it with a U on an f shell, and without a U another choice of orbitals often changes a share by 10 to 60% of itself, and typically moves a centre by 0.1 eV, or by 0.3 for an early metal's d and 0.7 for a metal's p."}, "notes": ["The DFT code projects the states on free atoms' orbitals, made orthogonal by Löwdin's method, and our own script averages over energy, so counts and shares are approximate.", "A shell's centre is the mean energy of the middle 80% of its filled states, over all its element's atoms, and its marks are the means around their 10% and 90% points. Its count includes its share of the bonds, so a formally empty shell has one too.", "What a shell has below the lowest energy that is counted, as in the 2s bands of N, O and F, is left out, so its count can be short.", "Energies are from the valence-band top, and states are counted down to −12 eV, or −17 for Cs 5p. A shell may have gaps between its marks, so its centre is a mean and needn't be a level. Weight in a distant band can pull a mark far out, and the centre too.", "The U lowers the filled states of the shell that it acts on and raises the empty ones, so these figures depend on its size.", "In reality the 5f states of U are much changed by spin–orbit coupling and by correlation, which are left out, so their figures are only a rough guide.", "The shares of the highest filled and the lowest empty state are means over any states that are degenerate with them. Those within 0.3 eV can differ, since a flatter band nearby can outweigh that state.", "The rest of the states lies in shells that aren't named, such as most elements' outer s, or in no orbital, as between the atoms. Most metals' empty p shells aren't projected on, so their neighbours' counts and shares take in part of that weight.", "The empty d shell of Cs isn't projected on, so the other atoms' shares take in part of that weight.", "The d shell of U is wide enough to take in part of the neighbours' states, so its weight in the filled states can be too high.", "These states are calculated without spin–orbit coupling, which would split Cs 5p.", "The remaining notes are on the crystal's structure and ground state.", "The ground state's moments on uranium are the spins alone, without the orbital moments that spin–orbit coupling brings. The real moments on uranium, and their order, may be quite different, or they may vanish.", "In our tests on UO₂, CeO₂ and CeF₃, the gap in r²SCAN+U was about 1 to 3 eV too narrow (against the measured gaps in Chen and Kaltsoyannis, J. Phys. Chem. C 126, 11426, 2022; Lukens et al., Chemical Science, 2023; and Itoh et al., Journal of Luminescence, 2009).", "r²SCAN+U can choose the wrong magnetic order, or give one to a crystal that really has none."], "caution": "The crystal's structure or ground state is in some doubt; see the notes after the results.", "structure": {"cell": {"a": 5.62, "c": 20.441}, "sites": [["Cs", "6c", 0, 0, 0.212], ["U", "3a", 0, 0, 0], ["B", "6c", 0, 0, 0.3958], ["O", "18h", 0.1421, 0.8579, 0.6034]], "relaxed_in": "r²SCAN+U (U = 1 eV on uranium)", "starting_structure": "a calculated one from the Alexandria database"}, "values": {"filled_shells": {"Cs 5p": {"electrons_per_atom": 5.9, "centre_eV": -8.84, "lower_mark_eV": -9.4, "upper_mark_eV": -7.5}, "U 6d": {"electrons_per_atom": 1.5, "centre_eV": -5.41, "lower_mark_eV": -8.4, "upper_mark_eV": -3.2}, "U 5f": {"electrons_per_atom": 2.7, "centre_eV": -1.09, "lower_mark_eV": -4.8, "upper_mark_eV": -0.1}, "B 2p": {"electrons_per_atom": 1.0, "centre_eV": -5.94, "lower_mark_eV": -7.5, "upper_mark_eV": -5.1}, "O 2p": {"electrons_per_atom": 4.9, "centre_eV": -4.36, "lower_mark_eV": -7.3, "upper_mark_eV": -2.6}}, "shares_within_0.3_eV_of_the_valence_band_top_percent": {"U 5f": 89, "O 2p": 9, "B 2p": 1, "the rest": 1}, "shares_within_0.3_eV_of_the_conduction_band_bottom_percent": {"U 5f": 87, "O 2p": 5, "B 2p": 4, "the rest": 4}, "shares_of_the_highest_filled_state_percent": {"U 5f": 85, "O 2p": 14, "the rest": 1}, "shares_of_the_lowest_empty_state_percent": {"U 5f": 86, "B 2p": 9, "O 2p": 1, "the rest": 4}, "other_spins_edge_below_the_valence_band_top_eV": 1.86, "other_spins_edge_above_the_conduction_band_bottom_eV": 0.86, "top_and_bottom_have_opposite_spins": false}, "ground_state": {"method": "r²SCAN+U", "program": "dft", "energy_above_hull_meV_per_atom": 17, "magnetic_order": "ferromagnetic", "kind_of_order_is_decided_in_this_method": false}, "notes_on_the_results": {"notes": ["The highest energy at which Cs 5p holds most of the states is −8.23 eV, with no empty range between that and the next filled states.", "The remaining notes are on the crystal's structure and ground state.", "The magnetic order is undecided, since the lowest states are too close to rank with confidence.", "The gap depends on the order: in r²SCAN+U and on the same k-points, another state, with opposed spins and no net moment, has a gap that is 0.24 eV wider.", "An order of the f orbitals strains the crystal by up to 0.4% and shifts atoms by up to 0.01 Å, which is averaged out in the structure that is given.", "The electrons with a U may settle in several states, and this is the lowest that a search found in this cell."]}, "run_times": {"this_property": ["r²SCAN+U single point with density of states (11 atoms, 6×6×6 k-mesh, 12×12×12 k-mesh for the density of states, spin-polarised): 1.7 min on 16 vCPUs (Intel Xeon)."]}}